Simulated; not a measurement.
{"formula": "Pr2(I2O6)(IO3)4", "space_group": "P2_1/c", "property": "relaxed structure and formation energy", "method": {"name": "r²SCAN", "program": "our DFT code", "known_error": "On compounds of trivalent lanthanides with 4f in the core in our tests, it missed measured volumes by 1.5% and five formation enthalpies by 0.1 eV per atom on average. Its competing phases and elements may have used any of our builds. Put on one zero, their energies agreed within 0.13 meV per atom in nine of ten, but about one magnetic run in fifty ended in another state."}, "notes": ["A learned potential took the relaxation's first steps, and DFT finished it. No distortion of lower symmetry was looked for, except any that an order of spins or orbitals brings, so the crystal may be unstable against one.", "The values with spin–orbit coupling rest on a further run, with no atom moved. All the others leave it out. In our tests on six compounds, our DFT code and VASP differed by 0.01 eV per atom on average in the coupling's effect on the formation energy.", "The hull is built from a list of measured and predicted phases of these elements, in the same method. Most of those were relaxed by a learned potential and then loosely by DFT, which in a few left the potential's cell as it was.", "A label such as I1 counts that element's sites, in the structure's order.", "The formation energy is relative to double hcp Pr, solid I₂ and O₂ molecules.", "Our list of phases has no other structure of this formula, so none was compared.", "Pr is calculated as trivalent, with its 4f electrons held in the core, so their moment and levels are left out. Its PAW file is pslibrary's, regenerated with an added f projector that was set by agreement with VASP.", "Holding 4f in the core leaves false steps in formation energy from one lanthanide to the next. In our tests against measurement, and relative to La₂O₃, the sesquioxides in plain r²SCAN are bound too weakly by 0.4 eV for each Pr, 0.25 for Nd and 0.1 for Sm, and too strongly by up to 0.1 for Tb to Er and 0.2 for Tm. Gd's and Lu's, with 4f in the valence, are 0.15 and 0.2 too weak on that scale. The steps are smaller in alloys. The energy above the hull mostly cancels these steps. A frozen 4f shell overstates the lanthanides' contraction. In our r²SCAN tests against measured cells, insulators' volumes were typically 2% too large with Pr or Nd and 1 to 2% too small with Dy to Tm, against 0.5% too large with Y, La or Lu. Pr's filled 4f level can really lie above the anions' bands, and narrow the gap greatly. Pr₂O₃'s measured optical gap is 3.9 eV (quoted by Boust et al., arXiv:2110.00400), while in our test HSE06 gave 5.3 with Pr's 4f shell frozen.", "The gap in r²SCAN is usually too narrow, unless a real 4f level lies inside it.", "Its values with spin–orbit coupling are our DFT code's without it, plus the changes that VASP finds in r²SCAN, since our DFT code can't add it with our PAW files that hold 4f electrons in the core."], "structure": {"cell": {"a": 8.903, "b": 5.961, "c": 16.915, "beta": 114.52}, "sites": [["Pr", "4e", 0.139, 0.2332, 0.0994], ["I", "4e", 0.07, 0.1865, 0.3501], ["I", "4e", 0.3598, 0.6378, 0.5227], ["I", "4e", 0.4161, 0.5909, 0.8012], ["O", "4e", 0.0606, 0.0507, 0.7046], ["O", "4e", 0.0912, 0.0869, 0.4564], ["O", "4e", 0.0948, 0.61, 0.6699], ["O", "4e", 0.1365, 0.5959, 0.4916], ["O", "4e", 0.3322, 0.5895, 0.8822], ["O", "4e", 0.3425, 0.1831, 0.2549], ["O", "4e", 0.3602, 0.0874, 0.9478], ["O", "4e", 0.3722, 0.5011, 0.1327], ["O", "4e", 0.4045, 0.0302, 0.1195]], "relaxed_in": "r²SCAN", "before_relaxation": {"source": "a calculated one from the Materials Project", "space_group": "P2_1/c", "cell": {"a": 8.875, "b": 5.92, "c": 16.822, "beta": 114.53}, "sites": [["Pr", "4e", 0.1382, 0.2347, 0.0991], ["I", "4e", 0.0707, 0.1881, 0.3494], ["I", "4e", 0.3611, 0.6394, 0.5231], ["I", "4e", 0.4158, 0.5914, 0.8007], ["O", "4e", 0.0601, 0.0505, 0.7059], ["O", "4e", 0.0906, 0.0857, 0.4557], ["O", "4e", 0.0962, 0.6101, 0.6702], ["O", "4e", 0.1373, 0.5941, 0.4912], ["O", "4e", 0.3312, 0.5901, 0.882], ["O", "4e", 0.3425, 0.1852, 0.2552], ["O", "4e", 0.3615, 0.0887, 0.9481], ["O", "4e", 0.3724, 0.5024, 0.1323], ["O", "4e", 0.4052, 0.0305, 0.1201]]}}, "values": {"formation_energy_eV_per_atom": -1.043, "energy_above_hull_meV_per_atom": 0, "band_gap_eV": 3.94, "gap_is_direct": false, "least_direct_gap_eV": 3.95, "density_g_per_cm3": 5.41, "volume_Å3_per_atom": 15.71, "magnetic_order_without_4f_moments": "none", "formation_energy_with_spin_orbit_eV_per_atom": -1.032, "band_gap_with_spin_orbit_eV": 3.85, "least_direct_gap_with_spin_orbit_eV": 3.85, "dimensions_of_bonding": 3, "is_polar": false, "nearest_neighbours_Å": {"I–O": 1.81, "Pr–O": 2.43}, "neighbours": {"Pr": "9 O at 2.43 to 2.82 Å", "I1 and I3": "3 O at 1.81 to 1.83 Å [IO₃ trigonal pyramid]", "I2": "4 O (1 at 1.82, 2 at 1.85 and 1 at 2.35 Å) [IO₃ trigonal pyramid]", "O1, O3, O6, O8 and O9": "1 I at 1.81 to 1.83 Å and 1 Pr at 2.48 to 2.55 Å", "O2 and O4": "1 I at 1.83 to 1.85 Å and 2 Pr at 2.43 to 2.82 Å", "O5": "1 I at 1.81 Å", "O7": "2 I at 1.85 and 2.35 Å (105° apart)"}, "lowest_mixture_of_other_formulas": [{"formula": "I2O5", "space_group": "P2_1/c", "share_of_atoms": 0.682, "formation_energy_eV_per_atom": -0.221, "structure_is_from": "the Materials Project"}, {"formula": "Pr3IO8", "space_group": "P2_1/c", "share_of_atoms": 0.308, "formation_energy_eV_per_atom": -2.546, "structure_is_by_analogy": true}, {"formula": "I2", "share_of_atoms": 0.01}], "energy_above_that_mixture_meV_per_atom": -109}, "measured": ["Measured on Pr(IO3)3 (phase not stated): density 5.39 g/cm³ (calculated X-ray density).", "Measured on Pr(IO3)3 (phase not stated): formation enthalpy -333.8 kcal/mol (298 K)."], "notes_on_the_results": {"notes": ["Through its 9 O, Pr shares edges with 2 Pr and 2 I, and corners with 5 I. Through its 3 O, I1 shares an edge with 1 Pr, and corners with 2 Pr. Through its 4 O, I2 shares edges with 1 Pr and 1 I, and a corner with 1 Pr. Through its 3 O, I3 shares corners with 2 Pr.", "The strongest bonds, judged by their lengths, form a three-dimensional network, which would be layers without the I–O bonds of 2.35 Å or more.", "The relaxed crystal is itself among the listed phases, one from the Materials Project, and the Materials Project or the COD lists a sample in its space group.", "No moments survive from a start with parallel spins.", "The band gap is indirect, from Γ to a point near k = (0.51, 0.41, −0.09). The least direct gap lies at Γ. Here k is in the reciprocal axes of the conventional cell.", "In VASP's r²SCAN, the gap with spin–orbit coupling is 3.83 eV, against 3.92 eV without it."]}, "run_times": {"relaxation_and_ground_state": ["The learned potential PET-OMat, first guess at the structure, which DFT may not use (52 atoms): 16 s on 4 vCPUs (AMD EPYC).", "Our DFT code, r²SCAN single point, 2 runs (52 atoms): 17 s (12 k-points, spin-polarised) and 18 s (60 k-points) on 16 vCPUs (AMD EPYC).", "Our DFT code, r²SCAN relaxation (52 atoms, 12 k-points, 9 steps): 24 s on 16 vCPUs (AMD EPYC).", "Our DFT code, r²SCAN single point with band energies, 3 runs (52 atoms, 12 k-points): from 14 s (bands at 23 k-points) to 23 s (bands at 48 k-points) on 16 vCPUs (AMD EPYC), summing to 55 s."]}}